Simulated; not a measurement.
{"formula": "Ta5Si3", "space_group": "I4/mcm", "property": "relaxed structure and ground state", "method": {"name": "PBE", "program": "dft", "in_general": "The crystal is relaxed with density functional theory in a plane-wave PAW code, using PBE, a GGA functional, with spin. DFT starts from a learned potential's guess (PET-MAD or PET-OMat) where that lies near the starting structure, and from the starting structure too where the guess goes far. A few collinear magnetic orders are tried wherever a moment survives, and the relaxation keeps the starting symmetry unless such an order lowers it. All this is at 0 K, for perfectly ordered crystals, without zero-point energy, spin–orbit coupling, a Hubbard U or long-range dispersion forces."}, "values": {"volume_Å3_per_atom": 16.03, "density_g_per_cm3": 12.81, "formation_energy_eV_per_atom": -0.617, "band_gap_eV": 0.0, "magnetic_order": "none"}, "structure": {"cell": {"a": 6.557, "c": 11.928}, "sites": [["Ta", "4c", 0, 0, 0], ["Ta", "16l", 0.1647, 0.6647, 0.1502], ["Si", "4a", 0, 0, 0.25], ["Si", "8h", 0.3698, 0.8698, 0]], "relaxed_in": "PBE", "starting_structure": "a measured one from the Crystallography Open Database", "before_relaxation": {"space_group": "I4/mcm", "cell": {"a": 6.517, "c": 11.873}, "sites": [["Ta", "4c", 0, 0, 0], ["Ta", "16l", 0.166, 0.666, 0.15], ["Si", "4a", 0, 0, 0.25], ["Si", "8h", 0.375, 0.875, 0]]}}, "measured": ["Measured at an unlisted temperature: a = 6.517 Å and c = 11.873 Å (Planseeberichte für Pulvermetallurgie 9, 54, 1961; COD 1528331). The relaxed volume is 1.7% larger. In the measured cell, the relaxed fractional coordinates put every atom within 0.05 Å of its measured place. One Si atom's nearest Si in the measured crystal lies at 2.30 Å, and in the relaxed one those two lie 2.41 Å apart. Either the calculation or the measurement may be at fault, since published coordinates are often much less sure than the cell."], "notes_on_the_results": {"notes": ["Relaxed Ta₅Si₃: space group I4/mcm, 16 atoms in the primitive cell, 16.03 Å³ per atom, 12.81 g/cm³", "Neighbours: Ta1 has 6 Si (4 at 2.57 and 2 at 2.98 Å) and 8 Ta at 3.04 Å. Ta2 has 5 Si (1 at 2.61, 2 at 2.65 and 2 at 2.72 Å) and 10 Ta at 2.86 to 3.46 Å. Si1 has 10 Ta (8 at 2.72 and 2 at 2.98 Å). Si2 has 1 Si at 2.41 Å and 8 Ta (2 at 2.57, 2 at 2.61 and 4 at 2.65 Å).", "Formation energy: −0.617 eV per atom, from bcc Ta (space group Im-3m) and Si (space group Fd-3m).", "Magnetism: no moments. No lower state came from starting with parallel spins.", "Band gap (PBE): none, so it is a metal. The density of states at the Fermi level, averaged over about 0.1 eV, is 0.37 per eV per atom."]}, "run_times": {"this_calculation": ["PBE single point, 5 runs (16 atoms): from 12 s (147 k-points, light settings) to 30 s (432 k-points) on 4 vCPUs (Intel Xeon), summing to 91 s.", "PBE relaxation (16 atoms, 144 k-points, 6 steps): 28 s on 4 vCPUs (Intel Xeon).", "PBE relaxation (16 atoms, 432 k-points, 3 steps): 6 s on 16 vCPUs (AMD EPYC).", "PBE single point with band energies (16 atoms, 200 k-points, bands at 90 k-points): 7 s on 16 vCPUs (AMD EPYC).", "Together these used 11 vCPU-minutes."]}}